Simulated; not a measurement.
{"formula": "TlHfSe2F", "space_group": "P2_1/m", "property": "relaxed structure and formation energy", "method": {"name": "r²SCAN+rVV10", "program": "our DFT code"}, "notes": ["A learned potential took the relaxation's first steps, and DFT finished it. No distortion of lower symmetry was looked for, except any that an order of spins or orbitals brings, so the crystal may be unstable against one.", "The values with spin–orbit coupling rest on a further run, with no atom moved. All the others leave it out. In our tests on six compounds, our DFT code and VASP differed by 0.01 eV per atom on average in the coupling's effect on the formation energy.", "The hull is built from a list of measured and predicted phases of these elements, in the same method. Most of those were relaxed by a learned potential and then loosely by DFT, which in a few left the potential's cell as it was.", "In our tests the cohesive energies of 22 transition metals missed by 0.4 eV per atom on average, and a compound carries its elements' errors in proportion.", "Without spin–orbit coupling, which lowers free atoms of Tl, Pb, Bi and Po, the cohesive energy is too high.", "A label such as Se1 counts that element's sites, in the structure's order.", "The formation energy is relative to hcp Tl, hcp Hf, trigonal Se and F₂ molecules.", "Our list of phases has no other structure of this formula, so none was compared.", "The gap in r²SCAN+rVV10 is typically 20 to 30% too narrow, by our tests."], "caution": "Some of these results are doubtful; see the notes after them.", "structure": {"cell": {"a": 7.96, "b": 3.798, "c": 8.732, "beta": 112.5}, "sites": [["Tl", "2e", 0.1862, 0.25, 0.2825], ["Hf", "2e", 0.3312, 0.25, 0.8008], ["Se", "2e", 0.6231, 0.25, 0.3869], ["Se", "2e", 0.7002, 0.25, 0.9897], ["F", "2e", 0.0668, 0.25, 0.692]], "relaxed_in": "r²SCAN+rVV10", "before_relaxation": {"source": "a calculated one from the Alexandria database", "space_group": "P2_1/m", "cell": {"a": 8.148, "b": 3.845, "c": 8.951, "beta": 107.1}, "sites": [["Tl", "2e", 0.2207, 0.25, 0.3108], ["Hf", "2e", 0.3267, 0.25, 0.8241], ["Se", "2e", 0.639, 0.25, 0.3694], ["Se", "2e", 0.6804, 0.25, 0.962], ["F", "2e", 0.0756, 0.25, 0.7545]]}}, "values": {"formation_energy_eV_per_atom": -1.832, "energy_above_hull_meV_per_atom": 46, "cohesive_energy_eV_per_atom": 4.9, "band_gap_eV": 1.43, "gap_is_direct": false, "least_direct_gap_eV": 1.45, "density_g_per_cm3": 7.62, "volume_Å3_per_atom": 24.39, "magnetic_order": "none", "formation_energy_with_spin_orbit_eV_per_atom": -1.796, "band_gap_with_spin_orbit_eV": 1.35, "least_direct_gap_with_spin_orbit_eV": 1.38, "dimensions_of_bonding": 3, "is_polar": false, "nearest_neighbours_Å": {"Hf–F": 1.95, "Hf–Se": 2.62, "Tl–F": 2.84}, "neighbours": {"Tl": "2 F at 2.84 Å (84° apart) and 5 Se (1 at 3.24, 2 at 3.30 and 2 at 3.42 Å) [1 more Se at 3.73 Å]", "Hf": "1 F at 1.95 Å and 5 Se (2 at 2.62, 2 at 2.71 and 1 at 2.76 Å) [HfFSe₅ octahedron, angles 87 to 94°]", "Se1": "2 Hf at 2.62 Å (93° apart) and 3 Tl (1 at 3.24 and 2 at 3.30 Å)", "Se2": "3 Hf (2 at 2.71 and 1 at 2.76 Å) and 2 Tl at 3.42 Å", "F": "1 Hf at 1.95 Å and 2 Tl at 2.84 Å"}, "shortest_distances_of_other_pairs_Å": {"Tl–Tl": 3.8, "Hf–Hf": 3.8}, "lowest_mixture_of_other_formulas": [{"formula": "Tl2HfSe3", "space_group": "P2_1/m", "share_of_atoms": 0.6, "formation_energy_eV_per_atom": -1.028, "structure_is_from": "the Materials Project"}, {"formula": "HfF4", "space_group": "P2_1/c", "share_of_atoms": 0.25, "formation_energy_eV_per_atom": -4.119, "structure_is_by_analogy": true}, {"formula": "HfSe2", "space_group": "P-3m1", "share_of_atoms": 0.15, "formation_energy_eV_per_atom": -1.545, "structure_is_from": "the Materials Project"}], "energy_above_that_mixture_meV_per_atom": 46}, "notes_on_the_results": {"notes": ["The crystal's relaxation moved far from the starting structure.", "Through its 5 Se and 2 F, Tl shares faces with 2 Tl, edges with 2 Tl and 4 Hf, and corners with 6 Hf. Through its 5 Se and 1 F, Hf shares edges with 4 Tl and 4 Hf, and corners with 6 Tl.", "The HfF₄ in the mixture lies 9 meV per atom below a measured form, which is in space group C2/c (COD 1539700).", "No moments survive from a start with parallel spins.", "The band gap is indirect, from a point near k = (0.03, 0, 0.42) to the zone-boundary point k = (0.5, 0, −0.5). The least direct gap lies at a point near k = (0, 0, 0.43). Here k is in the reciprocal axes of the conventional cell."], "on_the_method": {"known_error": "On compounds with a large volume per atom in our tests, it missed measured formation enthalpies by 0.06 eV per atom and volumes by 1.7% on average. Its competing phases and elements may have used any of our builds. Put on one zero, their energies agreed within 0.13 meV per atom in nine of ten, but about one magnetic run in fifty ended in another state."}}, "run_times": {"relaxation_and_ground_state": ["The learned potential PET-MAD, first guess at the structure, which DFT may not use (10 atoms): 19 s on 4 vCPUs (Intel Xeon).", "Our DFT code, r²SCAN+rVV10 single point, 2 runs (10 atoms): 13 s (32 k-points) and 26 s (36 k-points, spin-polarised) on 4 vCPUs (Intel Xeon).", "Our DFT code, r²SCAN+rVV10 relaxation, 3 runs (10 atoms): from 8 s (40 k-points, 7 steps) to 23 s (36 k-points, 11 steps) on 16 vCPUs (Intel Xeon), summing to 43 s.", "Our DFT code, r²SCAN+rVV10 single point with band energies, 3 runs (10 atoms, 40 k-points): from 9 s (bands at 75 k-points) to 17 s (bands at 67 k-points) on 16 vCPUs (Intel Xeon), summing to 39 s.", "Our DFT code, r²SCAN+rVV10 single point with band energies, 2 runs (10 atoms, 40 k-points): 15 s (bands at 10 k-points) and 17 s (bands at 21 k-points) on 4 vCPUs (Intel Xeon).", "Our DFT code, r²SCAN+rVV10+SOC single point with band energies (10 atoms, 32 k-points, bands at 15 k-points): 14 s on 16 vCPUs (Intel Xeon).", "Together these used 32 vCPU-minutes."]}}